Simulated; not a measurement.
{"formula": "CaSnN2", "space_group": "R-3m", "property": "elastic stiffness", "method": {"name": "r²SCAN, from the stresses under strains of about 1% with the atoms relaxed, at 0 K", "program": "dft", "known_error": "In our tests of r²SCAN on semiconductors and insulators without moments, the bulk modulus was typically 6% from the measured one (167 crystals), and the shear modulus 4%, mostly too high (57)."}, "notes": ["The constants are the independent ones, in Voigt's notation, with x along a and y in the plane of a and b.", "The first three moduli are a polycrystal's, as Hill's means of Reuss's and Voigt's bounds, and they give the sound speeds and the Debye temperature. The hydrostatic bulk modulus is a single crystal's, in the limit of zero pressure. The minimum conductivity is Cahill's estimate of what vibrations alone would carry in the same solid fully disordered, at high temperature, and isn't the crystal's.", "An elastically stable crystal can still have unstable vibrations.", "The values leave out spin–orbit coupling.", "The remaining notes are on the crystal's structure and ground state.", "The gap in r²SCAN is typically 20 to 30% too narrow, by our tests."], "values": {"bulk_modulus_GPa": 158, "shear_modulus_GPa": 103, "young_modulus_GPa": 255, "poisson_ratio": 0.23, "elastically_stable": true, "elastic_constants_GPa": {"C11": 314, "C12": 101, "C13": 71.6, "C33": 309, "C44": 94.2, "C14": -18.0}, "density_g_per_cm3": 5.94, "hydrostatic_bulk_modulus_GPa": 158, "bulk_modulus_bounds_GPa": [158, 158], "shear_modulus_bounds_GPa": [101, 105], "universal_anisotropy_index": 0.2, "bulk_over_shear_modulus": 1.53, "young_moduli_along_x_y_z_GPa": [268, 268, 284], "linear_compressibilities_along_x_y_z_per_TPa": [2.01, 2.01, 2.3], "longitudinal_sound_speed_km_per_s": 7.06, "transverse_sound_speed_km_per_s": 4.17, "mean_sound_speed_km_per_s": 4.62, "debye_temperature_K": 584, "minimum_lattice_thermal_conductivity_W_per_m_K": 1.5}, "structure": {"cell": {"a": 3.308, "c": 16.536}, "sites": [["Ca", "3a", 0, 0, 0], ["Sn", "3b", 0, 0, 0.5], ["N", "6c", 0, 0, 0.2393]], "relaxed_in": "r²SCAN", "starting_structure": "a calculated one from the Alexandria database"}, "ground_state": {"method": "r²SCAN", "program": "dft", "energy_above_hull_meV_per_atom": 0, "magnetic_order": "none"}, "run_times": {"this_property": ["r²SCAN relaxation in a fixed cell for the elastic constants, 4 runs (4 atoms, 432 k-points, 3 steps): 10 to 11 s each on 4 vCPUs (AMD EPYC), summing to 42 s."]}}